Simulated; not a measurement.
{"formula": "NiCu4Au2", "space_group": "I4/mmm", "property": "Mössbauer parameters", "of": {"nucleus": "197Au"}, "method": {"name": "r²SCAN", "program": "dft", "known_error": "Those of linear gold(I) were 11 to 38% too small, and those of square-planar gold(III) up to 1.9 mm/s off, most of all where the measured one is near zero."}, "notes": ["Spin–orbit coupling is left out, which can move the gradients at and beside Au. In our tests it moved some heavy elements' by next to nothing, and Bi's in Bi₂Se₃ by over half.", "The line was fitted to shifts from −1.47 to +2.45 mm/s, so one outside that range may be further off."], "values": {"sites": {"Au": {"isomer_shift_mm_per_s": null, "quadrupole_splitting_mm_per_s": 2.12, "Vzz_1e21_V_per_m2": 19.4, "asymmetry": 0.42, "Vzz_axis": "at right angles to c"}}}, "structure": {"cell": {"a": 5.138, "c": 7.481}, "sites": [["Ni", "2a", 0, 0, 0], ["Cu", "8f", 0.25, 0.25, 0.25], ["Au", "4c", 0, 0.5, 0]], "relaxed_in": "r²SCAN", "starting_structure": "a calculated one from the Alexandria database"}, "ground_state": {"method": "r²SCAN", "program": "dft", "energy_above_hull_meV_per_atom": 103, "magnetic_order": "none"}, "notes_on_the_results": {"notes": ["The parameters are for atoms at rest. Velocities are for the γ ray of 77.3 keV. The splitting has the sign of eQVzz, for the ground level's tabulated quadrupole moment Q of +547 mb (Stone, IAEA, INDC(NDS)-0833, 2021).", "At Au the isomer shift comes out as +3.35 mm/s.", "By Löwdin's projections in the DFT code, Au's d orbitals hold 9.74 electrons, and dxy + dx²−y² − (dxz + dyz)/2 − dz² is −0.06, with z along the axis of Vzz. These counts move charge from anions to cations, so they compare only between sites with like neighbours, and to about 0.03 electron. A positive imbalance makes Vzz more positive, but uneven p orbitals, which aren't counted, often outweigh it.", "The isomer shift is against a source in Pt, from the density at the nucleus by a straight line that is fitted to the measured shifts of 12 sites. It misses those by nearly a fifth of their range, so the shift isn't given as a value."]}, "run_times": {"this_property": ["r²SCAN single point with electric field gradients (7 atoms, 16×16×16 k-mesh): 54 s on 4 vCPUs (Intel Xeon).", "r²SCAN single point with electric field gradients on a coarser k-mesh as a check (7 atoms, 2,025 k-points): 52 s on 4 vCPUs (Intel Xeon).", "r²SCAN single point (7 atoms, 10×10×10 k-mesh): 27 s on 4 vCPUs (Intel Xeon).", "Together these used 8.9 vCPU-minutes."]}}